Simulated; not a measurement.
{"formula": "Zr4CoRh3", "space_group": "Pm", "property": "altermagnetism and spin splitting", "method": {"name": "r²SCAN", "program": "dft", "known_error": "Its classing of a given order agreed with a second analysis for all 137 antiferromagnets in our tests, so it is as sure as the calculated order and structure."}, "notes": ["The remaining notes are on the crystal's structure and ground state.", "r²SCAN puts the magnetic metals Cr, Fe and Co too low in energy beside many of their compounds, so one that has been made can seem unstable, most of all where that element is among its competing phases.", "r²SCAN can give a metal moments that are too large, or that the real one lacks, and can choose the wrong order."], "values": {"is_altermagnet": false, "largest_spin_moment_within_a_sphere_μB": 0.83}, "structure": {"cell": {"a": 5.236, "b": 4.42, "c": 6.104, "beta": 90.94}, "sites": [["Zr", "1a", 0, 0, 0], ["Zr", "1a", 0.2324, 0, 0.5081], ["Zr", "1b", 0.5135, 0.5, 0.1462], ["Zr", "1b", 0.7228, 0.5, 0.6573], ["Co", "1a", 0.5367, 0, 0.8732], ["Rh", "1a", 0.7, 0, 0.3775], ["Rh", "1b", 0.0395, 0.5, 0.281], ["Rh", "1b", 0.2053, 0.5, 0.7839]], "relaxed_in": "r²SCAN", "starting_structure": "a calculated one from the Open Quantum Materials Database"}, "ground_state": {"method": "r²SCAN", "program": "dft", "energy_above_hull_meV_per_atom": 42, "magnetic_order": "antiferromagnetic"}, "notes_on_the_results": {"notes": ["In the calculated order, spins are parallel out to 4.42 Å, and opposed in all of the Co–Co pairs at 5.24 Å and in none at 6.10 Å. The real crystal's pattern can be another.", "It isn't an altermagnet, since a translation takes one spin's atoms to the other's, which makes the two spins' bands the same at every k-point. None of the orders that were searched is one."]}}